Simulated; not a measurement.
{"film": "amorphous MgAl₂O₄", "gas": "He", "method": "Plane-wave PAW DFT in VASP 6.6.1, at Γ, in fixed periodic cells with one neutral molecule or atom of the gas. The learned potential PET-MAD-S 1.6, with D3, proposed the sites and paths, and chose the optimiser's steps. Any structure here was then relaxed on r²SCAN+rVV10's own forces, with a cutoff of 400 eV and VASP's standard PAW datasets for most non-metals. Those settings also gave the vibrations, and leave multiple bonds such as N₂'s about 1% too long. Energies are single points at those structures, with more accurate datasets and a cutoff of 600 eV, in r²SCAN+rVV10, rev-vdW-DF2, PBE0-D3(BJ) and r²SCAN. The last lacks long-range dispersion, and any of them may prefer another site or path than the first's. Spin is assumed to be absent. Energies have no zero-point or thermal term, unless they say so.", "cells": "The film is modelled by 6 periodic cells, with no surface, which were chosen from 8 for a low energy and a wide gap. First the learned potential PET-MAD-S 1.6 quenched them from the melt at a median of about 60 K/ps, with springs to keep hot anions from pairing. r²SCAN, in an earlier build of our DFT code, then aged each by keeping whichever of over 100 local disturbances lowered it, and r²SCAN+rVV10 relaxed it to zero stress. This case tried 5 of them, with their atoms relaxed again in VASP.", "check_against_measurements": "This case has no verdict of its own. r²SCAN+rVV10's medians, with zero-point energy, were compared with measurements by marks that were set beforehand. Plain, melt-quenched amorphous SiO₂ passes, against silica glass. For He, Ne, H₂, O₂, Ar and N₂ the barriers to diffusion are off by 0.11 eV (14%) on average, and the permeabilities, at 200 to 1,000 °C, by a factor of 5. With Kr too, the permeabilities' activation energies are off by 0.16 eV (19%). Ar's barriers are too high, and O₂'s and N₂'s too low. SiO₂ of ordinary density that was built by bond switching is too open: its permeabilities are about 30 times too high, and their activation energies just miss their mark of 25%. A looser set of four barriers to diffusion, whose real films may differ from these cells, is off by 44%, and misses its mark of 35%. He's in amorphous ZrSiO₄ is within 1%, and water's is too low by under 10% in SiO₂ and by about a quarter in porous SiCOH, but H₂'s in hydrogenated carbon is six times too high. Against membranes that probably have pores or defects, with no mark, the activation energies of He and H₂ in SiC:H are six to eight times too high, and in the most methylated SiCOH, He's is about 20% too high and CO₂'s a third of the measured one. So a deposited film may pass a gas far more easily than these cells do.", "known_errors": "These are of the barrier to permeation in r²SCAN+rVV10, with percentages of the values' mean size. A case's cells scatter by 0.42 eV (37%) on average, as a standard deviation, so a median of five is itself rough. In cells of 22 films, nearly all of light elements, eight k-points or single points in a second code (our DFT code) each moved it by under 0.01 eV (under 1%) on average. Relaxing at the final settings moved it by 0.02 eV (1%), mostly through one cell that fell by a fifth. In the learned potential, eight copies of the cell with one molecule lowered it by 0.04 eV (3%) on average, and by up to 0.12 eV, in the 20 that converged. A harder search from another seed gave the same value, to 0.03 eV, in 24 of 28 cells, a lower one in two, a higher one in one, and no path in one. ", "film_alone": {"atoms_in_a_cell": {"Al": 30, "Mg": 15, "O": 60}, "density_g_per_cm3": 3.1, "median_gap_at_Γ_eV": {"r²SCAN+rVV10": 3.99, "rev-vdW-DF2": 3.42, "PBE0-D3(BJ)": 5.84, "r²SCAN": 4.06}}, "definitions": "A cell's path is the lowest that was found on which the gas can go on without end, in any one direction, through the periodic film. A window is a narrow place between two voids, and a top is a maximum of the energy along a path. The barrier to permeation is the highest top's energy minus the free gas's, and is negative where the whole path lies below that. The barrier to diffusion is that top's energy minus the cell's lowest site's, for a gas that has come to equilibrium among the sites. The gas has to stay whole, with no new covalent bond, though it may bind to a metal's ion, and H₂O, NH₃, HF and H₂ to any cation. Nothing here includes pinholes, cracks, grain boundaries, pores wider than a cell or transport after a reaction, any of which can carry far more in a real film. The potential searched the windows, dropping any hop in which the gas reacts, and it alone shows that a path joins up. DFT converged those of its tops that could be the highest, and their rivals, and then relaxed to both sides of the highest. A ring is a loop of the film's bonds at that top. The gas is followed in straight lines from the top to the minima on both sides, and may cross the smallest ring well before or after the top, which counts only if that ring is still whole. A larger ring is also named if one was found around the gas at the top. A top's lowest vibration is taken for the one along the path, and is left out. The gas's vibrations are harmonic, with the film held. One whose force constant is negative or under 0.05 eV/Å² is listed as soft, and is raised to that wherever it's used. The film's strain energy is that of its atoms as they stand, with the gas taken away, minus the relaxed film's. Two of the film's atoms count as bonded up to 0.33 Å beyond their covalent radii's sum, but not a metal to a metal, Si or Ge, nor two cations that only share an edge. A bond is listed as broken or made only if their distance also changes by more than 0.5 Å.", "cells_with_a_value": 5, "median_barrier_to_permeation_eV": {"r²SCAN+rVV10": 1.55, "rev-vdW-DF2": 1.65, "PBE0-D3(BJ)": 1.49, "r²SCAN": 1.6}, "methods_with_dispersion_agree_on_that": {"on_the_sign": true, "spread_eV": 0.16, "as_a_percent_of_r²SCAN+rVV10's": 10}, "median_barrier_to_diffusion_eV": {"r²SCAN+rVV10": 1.29, "rev-vdW-DF2": 1.33, "PBE0-D3(BJ)": 1.23, "r²SCAN": 1.27}, "r²SCAN+rVV10's_medians_with_the_gas's_zero-point_energy_eV": {"permeation": 1.64, "diffusion": 1.32}, "rough_permeability": {"about": "By transition-state theory at each cell's highest top alone: (kT/h) × (q_top/q_gas) × exp(−E/kT) × L²/(3V) ÷ RT. E is the barrier to permeation with no zero-point energy, L the path's repeat and V the cell's volume. q_top is the partition function of the gas's vibrations there, less the lowest, and q_gas the free ideal gas's in a unit volume, both from the bottoms of their wells. Every method takes r²SCAN+rVV10's vibrations. For a dilute gas, the flux through a film is this times the difference in pressure, divided by the thickness. It leaves out other paths and tops, tunnelling, the film's own motion and any change in the film on heating. It's therefore uncertain by a power of ten at best, and by many where the barrier is high, the film is cold or the cells differ.", "median_log10_of_mol_per_m_s_Pa": {"25 °C": {"r²SCAN+rVV10": -40.7, "rev-vdW-DF2": -42.4, "PBE0-D3(BJ)": -39.7, "r²SCAN": -41.5}, "200 °C": {"r²SCAN+rVV10": -30.7, "rev-vdW-DF2": -31.7, "PBE0-D3(BJ)": -30.0, "r²SCAN": -31.2}, "400 °C": {"r²SCAN+rVV10": -25.6, "rev-vdW-DF2": -26.3, "PBE0-D3(BJ)": -25.1, "r²SCAN": -26.0}}, "r²SCAN+rVV10's_in_each_cell": {"25 °C": [-43.0, -43.4, -40.7, -37.8, -35.1], "200 °C": [-32.1, -32.4, -30.7, -28.7, -27.1], "400 °C": [-26.6, -26.8, -25.6, -24.0, -23.1]}}, "by_cell": {"cell 1": {"search": "The potential tried 71 windows and relaxed 39 hops among 37 sites, in 13,722 force calls. The path repeats after 10.5 Å. DFT was run at 2 of its 5 tops, and at 1 of rival paths.", "highest_top": {"energy_above_the_free_gas_eV": {"r²SCAN+rVV10": 1.68, "rev-vdW-DF2": 1.85, "PBE0-D3(BJ)": 1.61, "r²SCAN": 1.73}, "r²SCAN+rVV10": {"it_is": "a converged saddle", "zero-point_energy_above_the_free_gas's_eV": 0.09, "gas's_wavenumbers_per_cm": [690, 830], "nearest_contacts_Å": "He···Al 2.00, He···O 2.03, He···O 2.05, He···O 2.09, He···Al 2.14, He···O 2.15", "gas's_Bader_charge": -0.06, "from_its_centre_to_the_untouched_film's_nearest_atom_Å": 1.67, "film's_largest_move_Å": "O 0.45", "film's_strain_energy_eV": 0.34, "film's_bonds_changed": {"broken": {"Mg–O": 1}, "made": {"Mg–O": 2}}, "film's_atoms_within_4_Å_of_that_centre": "Al 0.47 -1.13 1.57; O 0.29 2.01 0.03; O -0.27 -2.03 0.20; O 0.00 -0.05 -2.09; Al -0.53 1.49 -1.45; O -0.60 0.21 2.06; O 2.05 -0.68 0.92; Al -0.10 1.85 1.71; Al -0.29 -1.82 -1.75; O -2.23 1.20 -1.12; Al 2.55 -1.97 -0.15; O 1.51 -2.35 -1.61; Mg -1.95 -2.66 0.93; Mg -2.81 2.09 0.49; Al 1.17 3.45 -0.75; O 0.10 2.95 -2.28; O 2.52 2.24 -1.61; O -1.49 2.95 1.77; O 0.92 -2.07 3.00; O 1.16 2.12 2.89; O -2.45 -1.50 2.64; Al -1.66 -0.08 3.55"}}, "barrier_to_diffusion_eV": {"r²SCAN+rVV10": 1.45, "rev-vdW-DF2": 1.56, "PBE0-D3(BJ)": 1.39, "r²SCAN": 1.44}, "the_step_across_that_top_in_r²SCAN+rVV10": {"gas's_move_Å": 4.2, "film's_largest_move_Å": 0.2, "smallest_ring_found_that_the_gas_passes_through": "Al₄O₄", "top_above_the_minima_on_its_two_sides,_at_the_relaxations'_settings_eV": [0.91, 0.95]}}, "cell 2": {"search": "The potential tried 73 windows and relaxed 58 hops among 34 sites, in 23,863 force calls. The path repeats after 10.6 Å. DFT was run at 1 of its 7 tops, and at 5 of rival paths.", "highest_top": {"energy_above_the_free_gas_eV": {"r²SCAN+rVV10": 1.71, "rev-vdW-DF2": 1.73, "PBE0-D3(BJ)": 1.68, "r²SCAN": 1.77}, "r²SCAN+rVV10": {"it_is": "a converged saddle", "zero-point_energy_above_the_free_gas's_eV": 0.09, "gas's_wavenumbers_per_cm": [690, 830], "nearest_contacts_Å": "He···Al 1.87, He···O 2.02, He···O 2.10, He···O 2.11, He···O 2.12, He···Al 2.23", "gas's_Bader_charge": -0.07, "from_its_centre_to_the_untouched_film's_nearest_atom_Å": 1.79, "film's_largest_move_Å": "O 0.20", "film's_strain_energy_eV": 0.21, "film's_bonds_changed": "none", "film's_atoms_within_4_Å_of_that_centre": "Al 1.40 -0.88 0.87; O -0.67 1.71 0.85; O 0.60 -2.00 -0.17; O -1.52 -0.05 -1.46; O 1.98 0.71 0.22; Al -0.79 -1.68 -1.24; Al -1.87 1.25 -0.33; O 0.53 -0.44 2.36; Al -0.10 1.20 2.44; Mg 0.79 2.65 -0.23; O 0.08 1.90 -2.07; O -2.09 -2.04 0.05; O 0.18 -1.12 -2.79; Al -0.65 0.52 -2.95; Al 3.01 1.25 -1.10; O -3.38 0.61 0.34; O 3.01 -1.35 1.44; Al -3.45 -1.11 0.63; O -2.69 2.55 -1.17; Mg 2.09 -0.55 -3.32"}}, "barrier_to_diffusion_eV": {"r²SCAN+rVV10": 1.67, "rev-vdW-DF2": 1.67, "PBE0-D3(BJ)": 1.65, "r²SCAN": 1.68}, "the_step_across_that_top_in_r²SCAN+rVV10": {"gas's_move_Å": 5.4, "film's_largest_move_Å": 0.2, "smallest_ring_found_that_the_gas_passes_through": "Al₃MgO₄", "top_above_the_minima_on_its_two_sides,_at_the_relaxations'_settings_eV": [0.71, 1.68]}}, "cell 3": {"search": "The potential tried 72 windows and relaxed 30 hops among 24 sites, in 15,230 force calls. The path repeats after 10.3 Å. DFT was run at 3 of its 4 tops, and at 0 of rival paths.", "highest_top": {"energy_above_the_free_gas_eV": {"r²SCAN+rVV10": 1.55, "rev-vdW-DF2": 1.65, "PBE0-D3(BJ)": 1.49, "r²SCAN": 1.6}, "r²SCAN+rVV10": {"it_is": "a converged saddle", "zero-point_energy_above_the_free_gas's_eV": 0.09, "gas's_wavenumbers_per_cm": [580, 830], "nearest_contacts_Å": "He···Al 1.93, He···O 1.99, He···O 2.08, He···O 2.16, He···O 2.27, He···Mg 2.45", "gas's_Bader_charge": -0.06, "from_its_centre_to_the_untouched_film's_nearest_atom_Å": 1.68, "film's_largest_move_Å": "O 0.32", "film's_strain_energy_eV": 0.3, "film's_bonds_changed": "none", "film's_atoms_within_4_Å_of_that_centre": "Al -0.39 -0.51 -1.82; O 1.02 0.87 1.48; O -1.69 -0.99 -0.71; O 0.30 1.12 -1.82; O 0.28 -1.86 1.26; Mg 1.59 1.84 -0.33; Al 0.46 -0.51 2.36; O 0.92 -1.77 -1.55; Al -1.19 -2.32 0.43; Mg 1.94 -2.11 0.30; Al 0.31 2.38 2.00; O -1.25 -0.47 2.92; O -1.46 2.09 1.96; Al -3.40 -0.60 -0.34; Al -2.50 0.64 2.37; O -1.16 -0.31 -3.40; O 1.23 3.35 0.88; O 2.91 0.04 -2.31; Al -0.88 1.73 -3.19; O -2.42 1.93 -2.23; O 3.65 -1.04 0.43; O -3.65 0.17 1.17; O -2.44 -2.47 1.63; Al 2.36 -1.61 -2.63; O -1.02 -3.77 -0.50; O 3.63 1.57 -0.17"}}, "barrier_to_diffusion_eV": {"r²SCAN+rVV10": 1.29, "rev-vdW-DF2": 1.33, "PBE0-D3(BJ)": 1.23, "r²SCAN": 1.27}, "the_step_across_that_top_in_r²SCAN+rVV10": {"gas's_move_Å": 4.0, "film's_largest_move_Å": 0.1, "smallest_ring_found_that_the_gas_passes_through": "Al₃MgO₄", "top_above_the_minima_on_its_two_sides,_at_the_relaxations'_settings_eV": [0.64, 1.29]}}, "cell 4": {"search": "The potential tried 74 windows and relaxed 50 hops among 37 sites, in 19,330 force calls. The path repeats after 14.9 Å. DFT was run at 5 of its 12 tops, and at 1 of rival paths.", "highest_top": {"energy_above_the_free_gas_eV": {"r²SCAN+rVV10": 1.42, "rev-vdW-DF2": 1.45, "PBE0-D3(BJ)": 1.39, "r²SCAN": 1.48}, "r²SCAN+rVV10": {"it_is": "a converged saddle", "zero-point_energy_above_the_free_gas's_eV": 0.07, "gas's_wavenumbers_per_cm": [400, 780], "nearest_contacts_Å": "He···Al 2.06, He···O 2.06, He···O 2.12, He···O 2.28, He···Al 2.32, He···O 2.40", "gas's_Bader_charge": -0.06, "from_its_centre_to_the_untouched_film's_nearest_atom_Å": 1.67, "film's_largest_move_Å": "O 0.42", "film's_strain_energy_eV": 0.39, "film's_bonds_changed": "none", "film's_atoms_within_4_Å_of_that_centre": "Al 0.19 -1.03 -1.77; O -1.65 0.84 0.91; O 1.57 -1.32 -0.55; O -0.89 0.36 -2.07; Al -0.20 1.76 1.50; O 1.59 0.92 1.55; Al 2.44 0.03 0.23; O 0.33 2.68 -0.01; Mg -2.52 0.76 -0.83; Al -1.67 -0.38 2.18; O -0.84 -2.40 -1.30; Mg 0.16 -2.92 0.47; O -0.94 -2.02 2.01; O 2.56 1.21 -1.08; O -0.39 0.57 3.01; Al 1.87 2.78 -0.74; Al 1.21 -0.18 3.23; O 1.26 -1.08 -3.21; O 2.10 -1.64 2.69; Al -1.25 1.51 -3.41"}}, "barrier_to_diffusion_eV": {"r²SCAN+rVV10": 1.24, "rev-vdW-DF2": 1.22, "PBE0-D3(BJ)": 1.21, "r²SCAN": 1.24}, "the_step_across_that_top_in_r²SCAN+rVV10": {"gas's_move_Å": 4.8, "film's_largest_move_Å": 0.8, "smallest_ring_found_that_the_gas_passes_through": "Al₃MgO₄", "top_above_the_minima_on_its_two_sides,_at_the_relaxations'_settings_eV": [0.9, 0.5]}}, "cell 5": {"search": "The potential tried 71 windows and relaxed 11 hops among 23 sites, in 7,655 force calls. The path repeats after 10.5 Å. DFT was run at 1 of its 3 tops, and at 0 of rival paths.", "highest_top": {"energy_above_the_free_gas_eV": {"r²SCAN+rVV10": 1.23, "rev-vdW-DF2": 1.26, "PBE0-D3(BJ)": 1.2, "r²SCAN": 1.29}, "r²SCAN+rVV10": {"it_is": "a converged saddle", "zero-point_energy_above_the_free_gas's_eV": 0.08, "gas's_wavenumbers_per_cm": [580, 760], "nearest_contacts_Å": "He···Al 2.05, He···O 2.06, He···O 2.13, He···O 2.18, He···O 2.21, He···Al 2.67", "gas's_Bader_charge": -0.05, "from_its_centre_to_the_untouched_film's_nearest_atom_Å": 1.87, "film's_largest_move_Å": "O 0.26", "film's_strain_energy_eV": 0.21, "film's_bonds_changed": "none", "film's_atoms_within_4_Å_of_that_centre": "Al 1.60 -0.10 1.27; O -0.47 1.08 -1.69; O 0.15 -1.01 1.87; O 2.07 0.64 -0.23; O -2.18 -0.40 0.01; Al -2.21 1.10 -1.01; Mg -1.89 -0.61 1.91; O 1.66 -2.21 -0.04; Al -0.27 -0.31 -2.74; Al 0.41 -2.55 1.09; Mg 1.54 1.91 -1.65; Al -2.14 -1.95 -0.77; O 1.32 1.34 2.33; O -1.09 -3.07 0.23; O -1.50 -1.58 -2.45; O 1.23 -1.11 -3.15; O -2.76 2.41 -0.01; Mg 2.20 -2.30 -1.94; O 3.08 -0.83 1.92; Al 3.70 0.27 -0.76; Al 0.27 1.04 3.73; O -1.30 0.25 3.70; O -1.59 2.61 2.53"}}, "barrier_to_diffusion_eV": {"r²SCAN+rVV10": 1.18, "rev-vdW-DF2": 1.17, "PBE0-D3(BJ)": 1.15, "r²SCAN": 1.18}, "the_step_across_that_top_in_r²SCAN+rVV10": {"gas's_move_Å": 4.0, "film's_largest_move_Å": 0.1, "smallest_ring_found_that_the_gas_passes_through": "Al₂Mg₂O₄", "top_above_the_minima_on_its_two_sides,_at_the_relaxations'_settings_eV": [1.18, 0.54]}}}, "run_times": ["r²SCAN+rVV10 relaxation and vibrations of the free gas, in VASP (1 atoms): 45 s on 16 vCPUs (AMD EPYC).", "single points in r²SCAN+rVV10, then rev-vdW-DF2, then r²SCAN, then PBE0-D3(BJ), in VASP, 16 runs (1 to 106 atoms): 185 to 1,428 s each on 16 vCPUs (AMD EPYC, Intel Xeon).", "r²SCAN+rVV10 relaxation of the film alone, in VASP, 7 runs (105 atoms): 123 to 311 s each on 16 vCPUs (AMD EPYC, Intel Xeon).", "the search for sites and paths with the learned potential PET-MAD-S 1.6, 5 runs (106 atoms): 1,357 to 3,476 s each on 16 vCPUs (AMD EPYC, Intel Xeon).", "r²SCAN+rVV10 relaxation of the gas at a site, in VASP, 16 runs (106 atoms): 115 to 210 s each on 16 vCPUs (AMD EPYC, Intel Xeon).", "r²SCAN+rVV10 search for the saddle at a top, in VASP, 19 runs (106 atoms): 249 to 429 s each on 16 vCPUs (AMD EPYC, Intel Xeon).", "r²SCAN+rVV10 relaxations from both sides of the highest top, in VASP, 5 runs (106 atoms): 910 to 1,754 s each on 16 vCPUs (AMD EPYC, Intel Xeon).", "single points in r²SCAN+rVV10, in VASP, 10 runs (105 atoms): 164 to 262 s each on 16 vCPUs (AMD EPYC, Intel Xeon).", "r²SCAN+rVV10 vibrations of the gas in the held film, in VASP, 10 runs (106 atoms): 215 to 393 s each on 16 vCPUs (AMD EPYC, Intel Xeon)."]}